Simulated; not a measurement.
{"step": "Ir(CH2CHCH2)2* → Ir(CH2CHCH2)(CH2CHCH)* + H*", "face": "IrAl(110)", "about": "Part of a network of reactions for the thermal atomic layer deposition of IrAl on itself. The slab was cut from the crystal at rev-vdW-DF2's lattice (a = 3.006 Å), and is 6.5 Å thick, with its lowest 50% of atoms held and Al and Ir outermost. In rev-vdW-DF2 it had the lowest surface energy, by only 1 to 3%, of 8 endings of 5 low-index faces that aren't polar, each in its smallest cell, at chemical potentials midway between those of the film's equilibria with its two neighbouring solids. In rev-vdW-DF2's tests of this slab with Cl, CO and an adatom, a finer k-mesh than the energies' moved an energy of adsorption by up to 0.04 eV (2.2%), a wider cell (where the site was the same) by 0.02 eV (1.0%), and more held layers by 0.08 eV (4.1%), where the percentages are of those energies' mean size.", "method": "Plane-wave PAW DFT in our DFT code. rev-vdW-DF2 made the structures and vibrations, from starts that learned potentials proposed, and r²SCAN+rVV10, optB88-vdW and RPBE are single points on those structures. optB88-vdW is close kin to rev-vdW-DF2, so their agreement shows little, and RPBE has no dispersion, so it binds large fragments too weakly. A star marks what is adsorbed. Each fragment is alone in its cell on a clean face, where a film that grows is crowded and rough. Energies are electronic, with no zero-point energy unless they say so. The slab is Al32Ir32, with its lowest 32 atoms held, in a cell of 1.02 nm² by 25 Å, with a dipole correction. Its k-mesh is 2×2 shifted for structures and 3×3 for energies, which are extrapolated from a Gaussian smearing of 0.2 eV. Each energy had a search for lower electronic states. rev-vdW-DF2's also tested for a magnet, and the other methods have spin only where it found one. Wavenumbers are with the slab held still, so by the reduced mass the stretch of a bond to one of its atoms is too low, by up to about half where that atom is much the lighter. Reactants and products are each at their lowest found, and apart, from runs that aren't among those timed here. Atoms count as bonded within 1.22 times the sum of their covalent radii plus 0.1 Å, and hollows of different stacking aren't told apart.", "search": "The learned potential PET-MAD began 18 scans and 40 guesses with the bonds half made, and refined the lowest, which it also tried at 24 other places. Another learned potential climbed from 32 copies of the lowest tops. DFT tried 3 of the lowest paths, and a lower one may exist. Moves between sites and conformers are taken to be faster than the step. One calculator jumped between all these structures, which is the likely cause of any warning on its trajectory's energy.", "known_errors": ["Against 15 barriers of small molecules on Ru, Rh, Ir and NiAl, derived from measurements (three are those of functionals that match molecular beams, one of them RPBE), the mean absolute error was 0.41 eV (46% of the mean size) in rev-vdW-DF2, 0.50 (55%) in r²SCAN+rVV10, 0.35 (39%) in optB88-vdW and 0.16 (18%) in RPBE. On average rev-vdW-DF2 put the 7 from the gas 0.56 eV (77%) too low, the 5 splittings on the surface 0.29 eV (31%) too low and the 3 recombinations 0.28 eV (22%) too high. In rev-vdW-DF2, 29 differences between them of over 0.2 eV (0.87 on average) were 58% off, and 86% had the right sign. So rev-vdW-DF2 missed our pass mark (0.2 eV and 25%, with differences under 50% off and 85% right in sign). RPBE met it. Trends between faces are barely tested. No measured case had a halogen, a precursor or a large ligand, or was on Mo or a silicide.", "In all 26 whole reactions that were checked against tabulated enthalpies (of metal halides, carbonyls and RuO₄), all four methods put the way from the gaseous precursor to the film too far uphill, by a mean 1.6 to 1.9 eV a molecule (47% to 57% of the mean size). Their spread doesn't show this error, and how it's shared among the steps is unknown.", "A random 162 steps were searched again on PET-MAD alone, about three times as hard and from another seed. In rev-vdW-DF2 its top was over 0.1 eV lower (about 14% of a typical barrier) in 24, and that much higher in 11. Only 10 of the lower ones were converged saddles that lead to the products, and those were at most 0.5 eV lower.", "As a test of the program alone, VASP made r²SCAN+rVV10 single points on the same structures for 1099 steps of smaller fragments without spin. Its barriers differed from our DFT code's by a mean 0.004 eV (0.6% of their mean size), and by at most 0.03."], "outcome": "The top is a saddle that was converged on DFT's forces, with a negative curvature along its mode. DFT relaxations from its two sides gave the structures before and after it. Those could stop at 0.05 eV/Å, so either may be a shelf and no true minimum.", "top_above_the_reactants_eV": {"rev-vdW-DF2": 0.08, "r²SCAN+rVV10": 0.04, "optB88-vdW": 0.14, "RPBE": 0.12, "range": "0.10 eV, of values near zero (0.10 eV without RPBE)"}, "reaction_energy_eV": {"rev-vdW-DF2": -0.97, "r²SCAN+rVV10": -1.01, "optB88-vdW": -0.94, "RPBE": -0.93, "range": "0.08 eV, 8% of their mean size (0.07 eV without RPBE)", "signs": "agree"}, "rates": {"about": "By transition-state theory, at kT/h over the highest in free energy of the top and the two sides, with no tunnelling, diffusion or count of equivalent paths. Where two fragments meet, a constant is per site, and is to be multiplied by both coverages. The adsorbate's atoms vibrate harmonically on a rigid slab, with imaginary modes and those under 50 cm⁻¹ raised to that, which understates the entropy of what is loosely bound.", "°C": [200, 300, 400], "forward": {"rev-vdW-DF2_zero_point_change_to_the_top_eV": -0.09, "rev-vdW-DF2_prefactor_over_the_top_at_300_°C_per_s": "3.0e+12", "log10_rate_constant_per_s": {"rev-vdW-DF2": [12.6, 12.6, 12.6], "r²SCAN+rVV10": [13.0, 13.0, 12.9], "optB88-vdW": [11.9, 12.1, 12.2], "RPBE": [12.1, 12.2, 12.3], "range": [1.1, 0.9, 0.7], "range_without_RPBE": [1.1, 0.9, 0.7]}}, "backward": {"rev-vdW-DF2_zero_point_change_to_the_top_eV": 0.0, "rev-vdW-DF2_prefactor_over_the_top_at_300_°C_per_s": "2.1e+12", "log10_rate_constant_per_s": {"rev-vdW-DF2": [1.2, 3.1, 4.5], "r²SCAN+rVV10": [1.1, 3.1, 4.5], "optB88-vdW": [0.8, 2.8, 4.2], "RPBE": [1.1, 3.0, 4.4], "range": [0.4, 0.3, 0.3], "range_without_RPBE": [0.4, 0.3, 0.3]}}}, "in_rev-vdW-DF2": {"apart": {"Ir(CH2CHCH2)2*": "Ir to 2 Al and 2 Ir; C to 1 Ir (×3)", "Ir(CH2CHCH2)(CH2CHCH)*": "Ir to 2 Al and 2 Ir; C to 1 Ir (×3)", "H*": "H to 1 Ir"}, "along_the_path": {"before": {"eV_against_the_top_on_the_structures_mesh": 0.0, "parting_C7–H8_Å": 1.27, "bonded": "Ir to 2 Al and 2 Ir; C to 1 Ir (×3); H to 1 Ir"}, "top": {"eV_against_the_top_on_the_structures_mesh": 0.0, "parting_C7–H8_Å": 1.41, "bonded": "Ir to 2 Al and 2 Ir; C to 1 Ir (×3); H to 1 Ir"}, "after": {"eV_against_the_top_on_the_structures_mesh": -1.15, "parting_C7–H8_Å": 3.74, "bonded": "Ir to 2 Al and 2 Ir; C to 1 Ir (×3); H to 1 Ir"}}, "at_the_top": {"bonds_to_the_slab_Å": {"Ir1–Al(s)": [2.42, 2.52], "Ir1–Ir(s)": [2.77, 2.98], "C2–Ir(s)": [2.21], "C5–Ir(s)": [2.25], "C7–Ir(s)": [2.25], "H8–Ir(s)": [1.71]}, "own_bonds_Å": {"C2–C5": 1.43, "Ir1–C7": 2.07, "C5–C7": 1.51, "C7–H8": 1.41, "Ir1–C10": 2.28, "Ir1–C13": 2.17, "C10–C13": 1.42, "Ir1–C15": 2.15, "C13–C15": 1.43}, "bader_charge_e": -1.02, "bader_charges_e": {"Ir1": -0.53, "C2": -0.13, "C5": -0.1, "C7": -0.22, "C10": -0.13, "C13": -0.07, "C15": -0.11}, "work_function_eV": {"clean": 5.22, "with_it": 4.07}, "d_band_centre_of_the_bonded_atoms_when_clean_eV": -1.69, "largest_move_of_a_slab_atom_Å": 0.2, "wavenumbers_cm-1": "445i 68 79 85 121 135 141 144 232 318 344 380 397 412 453 531 535 626 716 718 771 805 872 877 909 920 922 947 969 1006 1028 1109 1176 1180 1195 1202 1335 1374 1432 1449 1467 1772 2896 2967 3003 3007 3025 3058 3090 3104 3119", "structure_Å": "Ir1 0.00 0.00 1.79; C2 0.52 3.39 2.07; H3 1.26 2.62 2.31; H4 0.76 4.39 2.46; C5 -0.86 3.02 1.99; H6 -1.59 3.75 2.36; C7 -1.32 1.58 2.03; H8 -2.52 1.54 1.30; H9 -2.00 1.41 2.88; C10 1.22 -1.65 2.79; H11 2.03 -2.20 2.33; H12 0.41 -2.27 3.18; C13 1.48 -0.37 3.34; H14 2.44 0.11 3.18; C15 0.37 0.34 3.89; H16 0.50 1.36 4.23; H17 -0.41 -0.23 4.42; Al(s) -0.98 -1.52 0.03; Al(s) 1.02 1.12 -0.09; Ir(s) -1.71 1.05 -0.12; Ir(s) 1.69 -1.41 -0.22; Ir(s) -0.06 3.54 -0.05"}}, "doubts": ["Some of these results are doubtful; see the notes after them."], "notes_on_the_results": {"doubts": ["Ir(CH2CHCH2)2* is 0.10 eV higher in rev-vdW-DF2 in the lowest pose found with no bond past the usual limit."]}, "run_times": ["a search for a fragment's poses with the learned potential PET-MAD (81 atoms): 578 s on 16 vCPUs (AMD EPYC).", "a search for a step's saddles with the learned potential PET-MAD (81 atoms): 394 s on 16 vCPUs (Intel Xeon).", "rev-vdW-DF2 search for a saddle and its ends in our DFT code, with the learned potential PET-MAD choosing the steps, 2 runs (81 atoms): 329 to 836 s each on 16 vCPUs (AMD EPYC, Intel Xeon).", "rev-vdW-DF2 relaxation of a slab in our DFT code (64 atoms): 18 s on 16 vCPUs (AMD EPYC).", "rev-vdW-DF2 single point on a slab in our DFT code, with a search for lower electronic states, 3 runs (64 to 81 atoms): 13 to 444 s each on 16 vCPUs (AMD EPYC, Intel Xeon).", "r²SCAN+rVV10 single point on a slab in our DFT code, with a search for lower electronic states, 2 runs (64 to 81 atoms): 79 to 99 s each on 16 vCPUs (AMD EPYC).", "optB88-vdW single point on a slab in our DFT code, with a search for lower electronic states, 2 runs (64 to 81 atoms): 30 to 35 s each on 16 vCPUs (AMD EPYC).", "RPBE single point on a slab in our DFT code, with a search for lower electronic states, 2 runs (64 to 81 atoms): 19 to 25 s each on 16 vCPUs (AMD EPYC).", "searches for saddles and their ends with a learned potential, and not DFT (81 atoms): 6 s on one shared H100.", "rev-vdW-DF2 force constants of an adsorbate by finite differences in our DFT code, 3 runs (81 atoms): 385 to 915 s each on 16 vCPUs (AMD EPYC, Intel Xeon)."]}